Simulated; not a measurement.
{"material": "amorphous Sr₀.₉Zn₀.₁O₀.₈₆N₀.₁ on monolayer WS₂", "family": "amorphous insulators on monolayer channels", "design": {"channel": "WS2", "host": "Sr", "guest": "Zn", "share": 0.1, "nitrogen": 0.1}, "what": "one cell of amorphous Sr₀.₉Zn₀.₁O₀.₈₆N₀.₁", "formula": "Sr48Zn5N4O47", "method": "Quenched from the melt with the learned potential PET-MAD, which also gave the vibrations, and relaxed with its cell in r²SCAN (our DFT code). The gap with vibrations is from one snapshot, so its difference from the gap at rest is noisy. A gap is at Γ. It passes over one filled level for every 20 anions, and up to as many empty ones that are spread over fewer than ten atoms. The optical permittivity is from r²SCAN in VASP.", "check_against_measurements": {"summary": "This method failed its check, against 20 barriers for holes by photoemission on MoS₂ and WS₂ of one or more layers. A change of insulator was 1.31 eV off (root mean square), where 0.5 was allowed and predicting no change gives 1.28. The values were 1.0 eV off, and the worst, one each of TiO₂ and ZnO, 2.5 eV. Three changes of channel on silica were 0.95 eV off, against 0.57. Six conduction edges by internal photoemission were from 0.4 eV too low to 1.4 eV too high. These figures are from before hydrogen was tethered to the anions in the melt. The channel's gap, which the barrier for electrons subtracts, is unchecked, as are the density, the permittivity and the bonds.", "properties": {}}, "caveats": ["By our own rule, a cell is partly crystallised if its cations' strongest Bragg peak is over half a perfect crystal's. Glassy ones have 0.15 to 0.4 of it, and some lie between.", "The hybrid's gaps of these glasses can miss those of real films by about 2 eV either way. Silica's is 9.9 eV against a measured 8.9 (Afanas'ev and Stesmans, 2000)."], "quench_ps": 13.8, "partly_crystallised": false, "gap_ev": {"r2scan": 1.492, "hse06": 2.216, "dielectric_dependent_pbe0": 3.109, "dielectric_dependent_pbe0_with_vibrations": 3.159}, "cations": {"Sr": {"anions_around": 4.938, "median_bond_angstrom": 2.503}, "Zn": {"anions_around": 3.0, "median_bond_angstrom": 1.901}}, "largest_force_left_ev_angstrom": 0.035, "structure_from_learned_potential": {"lattice_angstrom": [[12.75, 0.0, 0.0], [0.0, 12.75, 0.0], [0.0, 0.0, 12.75]], "sites_fractional": [["Sr", 0.9232, 0.833, 0.2484], ["O", 0.2262, 0.7863, 0.7589], ["O", 0.8007, 0.3495, 0.7583], ["Sr", 0.6527, 0.8581, 0.3136], ["Sr", 0.5855, 0.9491, 0.8479], ["O", 0.2373, 0.6688, 0.3304], ["O", 0.3593, 0.5569, 0.7931], ["Sr", 0.1158, 0.7574, 0.4635], ["O", 0.5889, 0.2604, 0.5728], ["O", 0.9416, 0.0249, 0.186], ["Zn", 0.7818, 0.5485, 0.0824], ["Sr", 0.5263, 0.2084, 0.9778], ["O", 0.8239, 0.7302, 0.6885], ["O", 0.637, 0.0296, 0.6719], ["Sr", 0.7582, 0.1698, 0.6784], ["Sr", 0.0077, 0.0668, 0.5968], ["Sr", 0.1435, 0.9653, 0.1643], ["O", 0.843, 0.4934, 0.4978], ["Sr", 0.8905, 0.558, 0.7507], ["Sr", 0.1493, 0.802, 0.9349], ["O", 0.2186, 0.9818, 0.9903], ["Sr", 0.6042, 0.5702, 0.3366], ["Sr", 0.6958, 0.4186, 0.5892], ["O", 0.8169, 0.0894, 0.516], ["O", 0.9762, 0.8777, 0.5433], ["Sr", 0.3435, 0.1626, 0.1977], ["O", 0.5373, 0.5159, 0.505], ["Sr", 0.6948, 0.7215, 0.8193], ["O", 0.5084, 0.0768, 0.1054], ["O", 0.4871, 0.1558, 0.3369], ["O", 0.7054, 0.209, 0.0493], ["O", 0.1456, 0.1515, 0.2192], ["Sr", 0.3973, 0.9392, 0.0518], ["Sr", 0.141, 0.2614, 0.3796], ["O", 0.0288, 0.6619, 0.8657], ["Sr", 0.4469, 0.3185, 0.4175], ["O", 0.5143, 0.4269, 0.2747], ["O", 0.65, 0.5474, 0.7291], ["Sr", 0.4702, 0.1573, 0.6812], ["Sr", 0.7624, 0.0166, 0.09], ["Sr", 0.6191, 0.1009, 0.4749], ["Sr", 0.9727, 0.2766, 0.7829], ["Sr", 0.6339, 0.3507, 0.1644], ["Sr", 0.3327, 0.0439, 0.4166], ["Sr", 0.0509, 0.504, 0.9464], ["O", 0.0413, 0.6362, 0.5999], ["Sr", 0.4041, 0.7308, 0.8172], ["N", 0.0221, 0.2313, 0.9963], ["O", 0.5302, 0.7289, 0.2539], ["Sr", 0.2865, 0.1459, 0.8898], ["Sr", 0.112, 0.627, 0.2069], ["Sr", 0.7864, 0.9055, 0.5927], ["Sr", 0.4271, 0.4575, 0.6556], ["O", 0.2948, 0.2108, 0.4902], ["O", 0.2935, 0.342, 0.2784], ["Zn", 0.8525, 0.9646, 0.8455], ["Zn", 0.5304, 0.9165, 0.6264], ["O", 0.2007, 0.4992, 0.0605], ["O", 0.5302, 0.4069, 0.0108], ["O", 0.087, 0.4427, 0.3664], ["O", 0.1742, 0.0912, 0.7332], ["O", 0.7153, 0.7811, 0.4637], ["N", 0.5452, 0.8013, 0.7081], ["O", 0.9709, 0.6721, 0.3289], ["O", 0.3705, 0.2963, 0.7709], ["O", 0.3232, 0.9561, 0.2317], ["Sr", 0.3821, 0.4458, 0.1513], ["Sr", 0.8646, 0.1241, 0.3353], ["O", 0.0555, 0.7876, 0.1164], ["Sr", 0.0102, 0.7911, 0.7149], ["Sr", 0.8603, 0.3045, 0.0583], ["Sr", 0.1838, 0.5871, 0.7181], ["O", 0.2496, 0.4587, 0.5812], ["Sr", 0.0317, 0.4464, 0.5537], ["Sr", 0.2169, 0.2715, 0.6453], ["O", 0.4989, 0.8071, 0.9642], ["O", 0.9211, 0.2748, 0.2319], ["O", 0.7601, 0.8245, 0.1646], ["O", 0.4529, 0.0115, 0.55], ["O", 0.3326, 0.2665, 0.0388], ["O", 0.9934, 0.8927, 0.8772], ["Zn", 0.0078, 0.1583, 0.141], ["Sr", 0.0627, 0.0593, 0.8913], ["Sr", 0.3545, 0.4188, 0.9125], ["O", 0.4526, 0.0776, 0.8598], ["O", 0.7499, 0.4956, 0.2076], ["Sr", 0.1621, 0.3199, 0.1183], ["N", 0.7546, 0.8947, 0.9256], ["Sr", 0.3608, 0.7985, 0.3322], ["O", 0.906, 0.0778, 0.7616], ["Sr", 0.26, 0.498, 0.4003], ["Sr", 0.8789, 0.6812, 0.4974], ["Sr", 0.6156, 0.734, 0.0832], ["Sr", 0.9017, 0.77, 0.9885], ["N", 0.7942, 0.5862, 0.9499], ["O", 0.2528, 0.8836, 0.4795], ["O", 0.0405, 0.2527, 0.5707], ["O", 0.6977, 0.0467, 0.2899], ["Sr", 0.9076, 0.464, 0.3209], ["Sr", 0.6157, 0.6714, 0.5872], ["O", 0.0542, 0.4411, 0.77], ["Sr", 0.276, 0.9343, 0.6571], ["Sr", 0.671, 0.4395, 0.8726], ["Zn", 0.5718, 0.0944, 0.2329]]}, "structure_after_r2scan": {"lattice_angstrom": [[13.087, 0.017, 0.44], [0.017, 12.572, -0.343], [0.44, -0.343, 12.638]], "sites_fractional": [["Sr", 0.9205, 0.8322, 0.2536], ["O", 0.2294, 0.7767, 0.7537], ["O", 0.8317, 0.355, 0.8189], ["Sr", 0.6603, 0.8617, 0.3248], ["Sr", 0.589, 0.9583, 0.858], ["O", 0.2421, 0.6671, 0.3032], ["O", 0.3646, 0.5576, 0.782], ["Sr", 0.1249, 0.7661, 0.4464], ["O", 0.6083, 0.2655, 0.6197], ["O", 0.9392, 0.03, 0.1847], ["Zn", 0.7586, 0.552, 0.0876], ["Sr", 0.5175, 0.2198, 0.0047], ["O", 0.8301, 0.7195, 0.6857], ["O", 0.6399, 0.0335, 0.6842], ["Sr", 0.7633, 0.1733, 0.6958], ["Sr", 0.0181, 0.0551, 0.5999], ["Sr", 0.1318, 0.9766, 0.1593], ["O", 0.8515, 0.4903, 0.4933], ["Sr", 0.8644, 0.55, 0.7783], ["Sr", 0.1379, 0.7985, 0.9267], ["O", 0.2087, 0.9812, 0.9796], ["Sr", 0.5962, 0.5633, 0.3186], ["Sr", 0.7001, 0.42, 0.5728], ["O", 0.8131, 0.0879, 0.5221], ["O", 0.9828, 0.8684, 0.5439], ["Sr", 0.3302, 0.1668, 0.2144], ["O", 0.566, 0.5118, 0.4979], ["Sr", 0.6881, 0.7277, 0.8187], ["O", 0.4945, 0.0799, 0.1258], ["O", 0.4922, 0.1588, 0.3647], ["O", 0.6968, 0.211, 0.0539], ["O", 0.1245, 0.1647, 0.2146], ["Sr", 0.386, 0.9547, 0.0404], ["Sr", 0.1307, 0.2476, 0.3878], ["O", 0.0077, 0.6453, 0.866], ["Sr", 0.4161, 0.3326, 0.4113], ["O", 0.523, 0.4026, 0.2596], ["O", 0.6686, 0.5419, 0.7251], ["Sr", 0.4802, 0.1591, 0.7116], ["Sr", 0.7697, 0.0244, 0.1004], ["Sr", 0.6204, 0.1107, 0.494], ["Sr", 0.9957, 0.263, 0.7741], ["Sr", 0.68, 0.3029, 0.2234], ["Sr", 0.3515, 0.0372, 0.4246], ["Sr", 0.0636, 0.4816, 0.9241], ["O", 0.0784, 0.6253, 0.5652], ["Sr", 0.4061, 0.7352, 0.8109], ["N", 0.0253, 0.2459, 0.994], ["O", 0.5392, 0.7381, 0.2568], ["Sr", 0.2769, 0.1555, 0.8969], ["Sr", 0.1205, 0.6399, 0.1784], ["Sr", 0.7931, 0.9084, 0.5984], ["Sr", 0.4513, 0.4484, 0.6523], ["O", 0.2783, 0.1983, 0.4671], ["O", 0.2869, 0.3567, 0.2822], ["Zn", 0.8514, 0.9605, 0.8479], ["Zn", 0.5305, 0.9179, 0.6341], ["O", 0.1948, 0.5009, 0.0436], ["O", 0.5015, 0.4127, 0.9795], ["O", 0.0679, 0.4195, 0.3692], ["O", 0.1609, 0.0953, 0.7335], ["O", 0.7434, 0.7832, 0.4563], ["N", 0.5585, 0.8012, 0.7044], ["O", 0.9809, 0.6664, 0.3132], ["O", 0.3539, 0.2902, 0.7662], ["O", 0.3051, 0.9637, 0.2292], ["Sr", 0.3969, 0.4413, 0.1478], ["Sr", 0.8657, 0.1287, 0.3416], ["O", 0.0516, 0.7967, 0.1101], ["Sr", 0.0114, 0.7684, 0.7096], ["Sr", 0.8456, 0.3072, 0.0141], ["Sr", 0.207, 0.577, 0.6895], ["O", 0.2981, 0.4439, 0.5549], ["Sr", 0.012, 0.4366, 0.5558], ["Sr", 0.2213, 0.2766, 0.6392], ["O", 0.4958, 0.8153, 0.9598], ["O", 0.8747, 0.2736, 0.2222], ["O", 0.767, 0.8345, 0.1684], ["O", 0.4503, 0.0174, 0.5756], ["O", 0.327, 0.2658, 0.0524], ["O", 0.9886, 0.886, 0.8697], ["Zn", 0.9912, 0.1779, 0.1362], ["Sr", 0.0576, 0.0559, 0.8953], ["Sr", 0.3394, 0.4268, 0.907], ["O", 0.4464, 0.0825, 0.8847], ["O", 0.75, 0.4871, 0.2091], ["Sr", 0.1611, 0.3331, 0.1316], ["N", 0.7501, 0.8963, 0.9316], ["Sr", 0.3613, 0.8, 0.3093], ["O", 0.9059, 0.0729, 0.764], ["Sr", 0.2214, 0.5091, 0.3995], ["Sr", 0.8971, 0.6782, 0.4927], ["Sr", 0.6209, 0.7624, 0.0758], ["Sr", 0.8914, 0.7698, 0.9918], ["N", 0.7514, 0.6093, 0.9631], ["O", 0.2655, 0.8767, 0.4803], ["O", 0.0353, 0.2432, 0.5715], ["O", 0.6947, 0.0648, 0.295], ["Sr", 0.9099, 0.4666, 0.3068], ["Sr", 0.6444, 0.67, 0.5802], ["O", 0.094, 0.4215, 0.7447], ["Sr", 0.2746, 0.9326, 0.6606], ["Sr", 0.6531, 0.4465, 0.8799], ["Zn", 0.5629, 0.0889, 0.2462]]}, "run_times": ["r²SCAN and HSE06 on the channel in our DFT code, 2 runs (3 to 12 atoms): 22 to 28 s each on 16 vCPUs (AMD EPYC, Intel Xeon).", "melt, quench and vibrations of the glass with PET-MAD, 6 runs (104 atoms): 2,010 to 2,328 s each on 4 vCPUs (AMD EPYC).", "r²SCAN relaxation of the glass in our DFT code, 6 runs (104 atoms): 210 to 1,118 s each on 16 vCPUs (AMD EPYC, Intel Xeon).", "levels of the glass in our DFT code, once with HSE06 and twice with dielectric-dependent PBE0, 6 runs (104 atoms): 412 to 640 s each on 16 vCPUs (AMD EPYC, Intel Xeon).", "melt and quench of the film with PET-MAD, 16 runs (127 atoms): 1,657 to 3,925 s each on 4 vCPUs (AMD EPYC).", "relaxation of the sheet on the film with PET-MAD and D3, 16 runs (163 atoms): 245 to 634 s each on 4 vCPUs (AMD EPYC).", "r²SCAN+rVV10 relaxation of the stack in our DFT code, 16 runs (163 atoms): 104 to 286 s each on 16 vCPUs (AMD EPYC, Intel Xeon)."]}